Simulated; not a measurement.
{"formula": "Li3Mg(CO3)(PO4)", "space_group": "P2_1", "property": "spin–orbit splittings at the band edges", "method": {"name": "r²SCAN with spin–orbit coupling", "program": "dft", "known_error": "In our tests on 11 semiconductors with no atom heavier than tellurium, r²SCAN's split-off energies were typically 5% under the measured ones (in Carrier and Wei, arXiv:cond-mat/0403409), while its gaps are usually too narrow, and its spin splittings have had only one test against measurement (Sakano et al., arXiv:1205.3005)."}, "notes": ["The bands, and so the gap, were made self-consistent with spin–orbit coupling, with no atom moved.", "Coordinates of k are in the reciprocal axes of the conventional cell.", "The remaining notes are on the crystal's structure and ground state.", "The gap in r²SCAN is typically 20 to 30% too narrow, by our tests."], "structure": {"cell": {"a": 4.966, "b": 6.391, "c": 8.263, "beta": 91.89}, "sites": [["Li", "2a", 0.0265, 0, 0.0021], ["Li", "2a", 0.4118, 0.2808, 0.8298], ["Li", "2a", 0.4369, 0.1195, 0.4819], ["Mg", "2a", 0.0488, 0.765, 0.7253], ["C", "2a", 0.4741, 0.2699, 0.1339], ["P", "2a", 0.0453, 0.7648, 0.3334], ["O", "2a", 0.0491, 0.0736, 0.7672], ["O", "2a", 0.0722, 0.4531, 0.7637], ["O", "2a", 0.084, 0.2505, 0.5004], ["O", "2a", 0.2256, 0.2595, 0.0843], ["O", "2a", 0.3527, 0.7831, 0.3549], ["O", "2a", 0.3401, 0.7827, 0.9706], ["O", "2a", 0.4636, 0.7661, 0.7147]], "relaxed_in": "r²SCAN", "starting_structure": "a calculated one from the Alexandria database"}, "values": {"r²SCAN_gap_without_the_coupling_eV": 6.34, "r²SCAN_gap_with_the_coupling_eV": 6.34, "valence_top_at": "near k = (0.12, 0, −0.04)", "conduction_bottom_at": "Γ", "valence_spin_splitting_meV": 1, "conduction_spin_splitting_meV": 0, "conduction_spin_splitting_coefficient_α_eV_Å": "under 0.05"}, "ground_state": {"method": "r²SCAN", "program": "dft", "energy_above_hull_meV_per_atom": 52, "magnetic_order": "none"}, "notes_on_the_results": {"notes": ["Without the coupling, neither edge is a threefold level that lies clear of the other bands, so no split-off energy is given.", "Spins at the valence edge: the band's two branches lie 1.4 meV apart. The edge lies 0.160 Å⁻¹ from Γ, where time reversal makes them meet, and 1.9 meV higher than the band there. That is more than the splitting, so the edge has been moved by something else, and no linear coefficient describes it.", "Spins at the conduction edge: the band's two branches lie within 1 meV of each other. Near Γ they have no splitting that is linear in k, or one with a coefficient under 0.05 eV Å."]}, "run_times": {"this_property": ["r²SCAN+SOC single point with band energies (26 atoms, 40 k-points, with a search for the band edges over many further k-points): 89 s on 16 vCPUs (Intel Xeon)."]}}